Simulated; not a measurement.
{"step": "AlH3(N(CH3)3)* → AlH2(N(CH3)3)* + H*", "face": "Mo(110)", "about": "Part of a network of reactions for the thermal atomic layer deposition of Mo on itself. The slab was cut from the crystal at rev-vdW-DF2's lattice (a = 3.149 Å), and is 6.7 Å thick, with its lowest 50% of atoms held. In rev-vdW-DF2's tests of this slab with Cl, CO and an adatom, a finer k-mesh than the energies' moved an energy of adsorption by up to 0.03 eV (1.5%), a wider cell (where the site was the same) by 0.02 eV (0.8%), and more held layers by 0.02 eV (0.9%), where the percentages are of those energies' mean size. ", "method": "Plane-wave PAW DFT in our DFT code. rev-vdW-DF2 made the structures and vibrations, from starts that learned potentials proposed, and r²SCAN+rVV10, optB88-vdW and RPBE are single points on those structures. optB88-vdW is close kin to rev-vdW-DF2, so their agreement shows little, and RPBE has no dispersion, so it binds large fragments too weakly. A star marks what is adsorbed. Each fragment is alone in its cell on a clean face, where a film that grows is crowded and rough. Energies are electronic, with no zero-point energy unless they say so. The slab is Mo64, with its lowest 32 atoms held, in a cell of 1.12 nm² by 25 Å, with a dipole correction. Its k-mesh is 2×2 shifted for structures and 3×3 for energies, which are extrapolated from a Gaussian smearing of 0.2 eV. Each energy had a search for lower electronic states. rev-vdW-DF2's also tested for a magnet, and the other methods have spin only where it found one. Wavenumbers are with the slab held still, so by the reduced mass the stretch of a bond to one of its atoms is too low, by up to about half where that atom is much the lighter. Reactants and products are each at their lowest found, and apart, from runs that aren't among those timed here. For a metal complex that any cycle doses, a whole silane, H2, O2, O3 and N2O, that is only among the forms in which it lands from the gas. Free molecules and solids were relaxed in rev-vdW-DF2 too, in cells and meshes of their own, and each method has one cutoff for them and the slab. Atoms count as bonded within 1.22 times the sum of their covalent radii plus 0.1 Å, and hollows of different stacking aren't told apart.", "search": "The learned potential PET-MAD began 18 scans and 40 guesses with the bonds half made, and refined the lowest, which it also tried at 24 other places. Another learned potential climbed from 32 copies of the lowest tops. DFT tried 3 of the lowest paths, and a lower one may exist. Moves between sites and conformers are taken to be faster than the step. One calculator jumped between all these structures, which is the likely cause of any warning on its trajectory's energy.", "known_errors": ["Against 15 barriers of small molecules on Ru, Rh, Ir and NiAl, derived from measurements (three are those of functionals that match molecular beams, one of them RPBE), the mean absolute error was 0.41 eV (46% of the mean size) in rev-vdW-DF2, 0.50 (55%) in r²SCAN+rVV10, 0.35 (39%) in optB88-vdW and 0.16 (18%) in RPBE. On average rev-vdW-DF2 put the 7 from the gas 0.56 eV (77%) too low, the 5 splittings on the surface 0.29 eV (31%) too low and the 3 recombinations 0.28 eV (22%) too high. In rev-vdW-DF2, 29 differences between them of over 0.2 eV (0.87 on average) were 58% off, and 86% had the right sign. So rev-vdW-DF2 missed our pass mark (0.2 eV and 25%, with differences under 50% off and 85% right in sign). RPBE met it. Trends between faces are barely tested. No measured case had a halogen, a precursor or a large ligand, or was on Mo or a silicide.", "In all 26 whole reactions that were checked against tabulated enthalpies (of metal halides, carbonyls and RuO₄), all four methods put the way from the gaseous precursor to the film too far uphill, by a mean 1.6 to 1.9 eV a molecule (47% to 57% of the mean size). Their spread doesn't show this error, and how it's shared among the steps is unknown.", "A random 162 steps were searched again on PET-MAD alone, about three times as hard and from another seed. In rev-vdW-DF2 its top was over 0.1 eV lower (about 14% of a typical barrier) in 24, and that much higher in 11. Only 10 of the lower ones were converged saddles that lead to the products, and those were at most 0.5 eV lower.", "As a test of the program alone, VASP made r²SCAN+rVV10 single points on the same structures for 1099 steps of smaller fragments without spin. Its barriers differed from our DFT code's by a mean 0.004 eV (0.6% of their mean size), and by at most 0.03."], "outcome": "The top is a saddle that was converged on DFT's forces, with a negative curvature along its mode. DFT relaxations from its two sides gave the structures before and after it. Those could stop at 0.05 eV/Å, so either may be a shelf and no true minimum.", "top_above_the_reactants_eV": {"rev-vdW-DF2": 0.08, "r²SCAN+rVV10": 0.07, "optB88-vdW": 0.1, "RPBE": 0.08, "range": "0.03 eV, of values near zero (0.03 eV without RPBE)"}, "top_above_the_free_molecule_eV": {"rev-vdW-DF2": -3.46, "r²SCAN+rVV10": -3.88, "optB88-vdW": -3.33, "RPBE": -2.51, "range": "1.37 eV, 42% of their mean size (0.55 eV without RPBE)", "signs": "agree"}, "reaction_energy_eV": {"rev-vdW-DF2": -0.13, "r²SCAN+rVV10": -0.16, "optB88-vdW": -0.1, "RPBE": -0.16, "range": "0.06 eV, 44% of their mean size (0.06 eV without RPBE)", "signs": "agree"}, "rates": {"about": "By transition-state theory, at kT/h over the highest in free energy of the top and the two sides, with no tunnelling, diffusion or count of equivalent paths. Where two fragments meet, a constant is per site, and is to be multiplied by both coverages. The adsorbate's atoms vibrate harmonically on a rigid slab, with imaginary modes and those under 50 cm⁻¹ raised to that, which understates the entropy of what is loosely bound.", "°C": [200, 300, 400], "forward": {"rev-vdW-DF2_zero_point_change_to_the_top_eV": -0.05, "rev-vdW-DF2_prefactor_over_the_top_at_300_°C_per_s": "6.9e+12", "log10_rate_constant_per_s": {"rev-vdW-DF2": [12.5, 12.6, 12.6], "r²SCAN+rVV10": [12.6, 12.7, 12.7], "optB88-vdW": [12.3, 12.4, 12.5], "RPBE": [12.4, 12.6, 12.6], "range": [0.3, 0.3, 0.2], "range_without_RPBE": [0.3, 0.3, 0.2]}}, "backward": {"rev-vdW-DF2_zero_point_change_to_the_top_eV": -0.01, "rev-vdW-DF2_prefactor_over_the_top_at_300_°C_per_s": "4.2e+12", "log10_rate_constant_per_s": {"rev-vdW-DF2": [10.4, 10.8, 11.1], "r²SCAN+rVV10": [10.2, 10.6, 11.0], "optB88-vdW": [10.6, 11.0, 11.2], "RPBE": [10.1, 10.5, 10.9], "range": [0.5, 0.5, 0.3], "range_without_RPBE": [0.4, 0.4, 0.2]}}, "from_the_gas": {"about": "Of an ideal gas that is trapped at every collision, and then either leaves or takes this step, on 15 sites a nm².", "collisions_per_site_and_s_at_10_Pa": [8600.0, 7800.0, 7200.0], "log10_chance_per_collision": {"rev-vdW-DF2": [0.0, 0.0, 0.0], "r²SCAN+rVV10": [0.0, 0.0, 0.0], "optB88-vdW": [0.0, 0.0, 0.0], "RPBE": [0.0, 0.0, 0.0], "range": [0.0, 0.0, 0.0], "range_without_RPBE": [0.0, 0.0, 0.0]}}}, "in_rev-vdW-DF2": {"apart": {"AlH3(N(CH3)3)*": "Al to 3 Mo; H to 1 Mo (×3)", "AlH2(N(CH3)3)*": "Al to 3 Mo; H to 1 Mo (×2)", "H*": "H to 3 Mo"}, "along_the_path": {"before": {"eV_against_the_top_on_the_structures_mesh": -0.06, "parting_Al1–H16_Å": 1.78, "bonded": "Al to 3 Mo; H to 1 Mo (×3)"}, "top": {"eV_against_the_top_on_the_structures_mesh": 0.0, "parting_Al1–H16_Å": 1.9, "bonded": "Al to 3 Mo; H to 1 Mo (×3)"}, "after": {"eV_against_the_top_on_the_structures_mesh": -0.13, "parting_Al1–H16_Å": 2.83, "bonded": "Al to 3 Mo; H to 1 Mo (×2); H to 3 Mo"}}, "at_the_top": {"bonds_to_the_slab_Å": {"Al1–Mo(s)": [2.58, 2.59, 2.61], "H15–Mo(s)": [1.85], "H16–Mo(s)": [1.86], "H17–Mo(s)": [1.88]}, "own_bonds_Å": {"Al1–N6": 2.01, "C2–N6": 1.49, "N6–C7": 1.49, "N6–C11": 1.49, "Al1–H15": 1.83, "Al1–H16": 1.9, "Al1–H17": 1.77}, "bader_charge_e": -0.0, "bader_charges_e": {"Al1": 1.87, "C2": 0.28, "N6": -1.15, "C7": 0.28, "C11": 0.27}, "work_function_eV": {"clean": 4.84, "with_it": 2.93}, "d_band_centre_of_the_bonded_atoms_when_clean_eV": -0.21, "largest_move_of_a_slab_atom_Å": 0.14, "wavenumbers_cm-1": "258i 48 55 57 143 160 167 231 262 269 283 287 363 397 410 412 461 541 710 802 911 977 979 1036 1084 1085 1156 1225 1226 1227 1356 1391 1394 1411 1425 1431 1434 1437 1442 1453 1455 1465 2931 2934 2939 3015 3017 3019 3041 3045 3046", "structure_Å": "Al1 0.00 0.00 1.97; C2 0.04 1.12 4.60; H3 0.03 1.02 5.69; H4 0.95 1.64 4.28; H5 -0.84 1.70 4.27; N6 0.00 -0.23 3.96; C7 1.20 -1.01 4.37; H8 1.16 -2.00 3.89; H9 1.21 -1.13 5.47; H10 2.11 -0.49 4.04; C11 -1.24 -0.94 4.35; H12 -1.27 -1.08 5.45; H13 -1.27 -1.92 3.85; H14 -2.11 -0.36 4.03; H15 -1.41 1.17 1.94; H16 0.40 -1.83 1.65; H17 1.51 0.92 1.90; Mo(s) -0.46 -1.62 0.01; Mo(s) -1.45 1.04 0.09; Mo(s) 1.42 1.01 0.03"}}, "doubts": ["Some of these results are doubtful; see the notes after them."], "notes_on_the_results": {"doubts": ["On PET-MAD the molecule broke as it landed in 71 of 112 tries, so it probably also has a faster way to split than this one."]}, "run_times": ["a search for a fragment's poses with the learned potential PET-MAD (81 atoms): 736 s on 16 vCPUs (Intel Xeon).", "a search for a step's saddles with the learned potential PET-MAD (81 atoms): 542 s on 16 vCPUs (AMD EPYC).", "rev-vdW-DF2 search for a saddle and its ends in our DFT code, with the learned potential PET-MAD choosing the steps, 2 runs (81 atoms): 349 to 573 s each on 16 vCPUs (AMD EPYC).", "rev-vdW-DF2 relaxation of a slab in our DFT code (64 atoms): 29 s on 16 vCPUs (AMD EPYC).", "rev-vdW-DF2 single point on a slab in our DFT code, with a search for lower electronic states, 3 runs (64 to 81 atoms): 20 to 324 s each on 16 vCPUs (AMD EPYC).", "r²SCAN+rVV10 single point on a slab in our DFT code, with a search for lower electronic states, 2 runs (64 to 81 atoms): 166 to 402 s each on 16 vCPUs (AMD EPYC, Intel Xeon).", "optB88-vdW single point on a slab in our DFT code, with a search for lower electronic states, 2 runs (64 to 81 atoms): 41 to 63 s each on 16 vCPUs (AMD EPYC).", "RPBE single point on a slab in our DFT code, with a search for lower electronic states, 2 runs (64 to 81 atoms): 45 to 68 s each on 16 vCPUs (AMD EPYC, Intel Xeon).", "searches for saddles and their ends with a learned potential, and not DFT (81 atoms): 14 s on one shared H100.", "rev-vdW-DF2 force constants of an adsorbate by finite differences in our DFT code, 3 runs (81 atoms): 396 to 1,779 s each on 16 vCPUs (AMD EPYC, Intel Xeon)."]}